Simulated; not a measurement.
{"film": "amorphous In–Zn oxide (In:Zn = 2:1)", "defect": "one added Cl", "series": "Added Cl atoms in amorphous In–Zn oxide (In:Zn = 2:1), from site to site", "method": "Plane-wave PAW DFT in our DFT code, at the one k-point (¼, ¼, ¼) and at the film's own fixed lattice. r²SCAN found the structures, with the middle of a smooth cutoff at 330 eV in the searches and then at 540 eV. HSE06, DD-PBE0 and HISS are single points at those structures, at 510 eV. DD-PBE0 has 1/ε∞ = 0.246 of exact exchange, by the film's calculated ε∞, and HISS is a double range-separated hybrid. An even number of electrons was relaxed without spin, and then tested for a lower magnetic state in r²SCAN, but not in the hybrids. \"HSE06, relaxed\" is no single point, but has each structure converged again in HSE06. At each charge DFT relaxed starting structures about the site. Where a first round of those gave a form of the wanted sort, with an even number of electrons, a learned potential proposed more. The lowest form of that sort was taken, which needn't be the lowest in the cell. Where hops were searched, it then settled, step by step, into any lower minimum that it reaches with its charge kept, either over less than 0.2 eV or, if that minimum is no hop away, by a way no higher than its lowest hop. The film wasn't annealed about it. Only the ion Cl⁻ was searched, between the film's atoms or in the place of an O that it pushes out. The first starts lay within about 3.5 Å of the chosen O, and were followed wherever they relaxed to. A formation energy has the Fermi level at the same method's conduction edge, counts Cl from ½Cl₂ at rest, and has Kumagai and Oba's correction for a charge's images. The edges are from a 2×2×2 mesh through Γ. Electrons that spread over more than a quarter of the atoms are the band's, and give no value. Atoms' charges and spins, lengths and harmonic wavenumbers are r²SCAN's, the last with all but the defect's own atoms held. A free energy adds the ideal gases, those atoms' modes and an O₂'s spin states, less the chosen O's three modes for each O of the film that those atoms include or replace, and no other change in the film's vibrations or edges. To see whether the glass itself had relaxed, each of r²SCAN's forms was undone and relaxed, which can miss a gain. A form one hop away wasn't, and may include one. It's the end of a hop that was recorded, and others may end lower. In, Ga and Zn count as bonded to O, F or N within 2.65, 2.35 and 2.5 Å, and to Cl within 0.35 more. Two anions are bonded within 2.1 Å, or 2.3 with Cl. A metal's count of O leaves out an added O₂. Its bond to O is broken or made if it passes that length by 0.15 Å on both sides. Coordinates are in Å from the middle of the defect's anions, or from the O that has most of a lone hole, as are a form's distances to the chosen site and to other forms. The film's change leaves out any atom that is added or taken out, with its bonds.", "film's_making": "The film is modelled by 8 cubic, periodic and stoichiometric cells of 168 atoms, with no surface and no hydrogen of their own. A learned potential cooled each from a melt, at 30 K/ps from 1,900 to 700 K, at no pressure. Most compositions were cooled more slowly, but those like this one then tend to crystallise. r²SCAN relaxed the cells to zero pressure, though a cube keeps a shear stress of about 1 GPa, and aged them: it put a vacancy (neutral, and +2) or a proton at each O, or a hydride beside each metal atom, relaxed, undid that and relaxed again, and kept any form that was over 0.04 eV lower with no O–O or metal–metal bond. A wider search can still find lower ones. A sputtered or ALD film isn't made so, and its structure may differ.", "known_errors": "At 30 sites of ten such defects in three compositions, r²SCAN's search was repeated with up to twice the starts and other random shakes. Of their 55 forms, 51 kept their energy within 0.05 eV. The other four differed by 0.3 to 0.5 eV (20 to 35% of r²SCAN's mean gap), two each way, so a search can miss a lower form. In cells four times as large, relaxed again in r²SCAN at the lower cutoff and with no new search, 55 formation energies moved by 0.13 eV, and 39 levels by 0.12 (root mean squares; both about 9% of that gap). Those of charged added O, of two holes and of two trapped electrons moved by up to 0.5. At the same structures, 16 r²SCAN levels differed in VASP by 0.04 eV, and 47 formation energies by 0.08 (root mean squares; 3 and 6% of that gap).", "lab_check": "No energy or level of this defect in an amorphous film was compared with a measurement, so those and their trends with composition are unchecked. In crystals, the enthalpies of making ZnCl₂, GaCl₃ and InCl₃ from their metals' oxides and Cl₂, with O₂ given off, were compared with measured ones, at 298 K and with r²SCAN's harmonic modes. HSE06's were 0.06 eV off for each Cl (a root mean square; 25% of these small enthalpies), within our bar of 0.2 eV, r²SCAN's 28%, DD-PBE0's 24% and HISS's 9%. HSE06's changes between metals were off by 12% of the measured changes, within our bar of 50%. None has dispersion, which would lower these open crystals, so errors may cancel there. HSE06's gap of amorphous InGaZnO₄ is 21% under measured ones, and DD-PBE0's and HISS's are 8 to 9% over.", "cell": {"atoms": "In48 Zn24 O96", "side_Å": 13.03, "film's_density_g/cm³": 6.48}, "site": "cell 3, site 109, an O that was chosen at random, apart from its cell's others", "cell's_gap_eV": {"r²SCAN": 0.89, "HSE06": 1.87, "DD-PBE0": 2.52, "HISS": 2.75, "HSE06, relaxed": 1.94}, "calculated_static_permittivity_in_the_correction": 14.2, "charges": [{"charge": "−1", "starting_structures": "45", "it_is": "a chloride ion", "its_anions": [{"atom": "Cl", "its_metals_(and_how_many_O_each_has)": "Zn at 2.60 Å (3 O), In at 2.62 Å (4 O), In at 2.86 Å (5 O)", "Bader_charge_e": -0.7}], "from_the_chosen_site_Å": 2.89, "film's_change": {"furthest_move": "O by 1.90 Å", "move_over_0.5_Å": "1 O and 1 Zn", "bonds_broken": "2 In–O and 1 Zn–O", "bonds_made": "2 In–O and 2 Zn–O"}, "atoms_within_3.5_Å_xyz": "Cl 0.00 0.00 0.00; Zn 0.51 -0.35 2.52; In 2.02 -1.65 -0.23; In 2.19 1.82 -0.33; O -1.55 1.81 1.71; O 1.15 1.64 -2.28; O 2.07 -1.20 1.88; O -2.20 -2.18 -0.44; O -1.09 -1.41 2.57; O 3.00 -0.05 -1.09; O -1.40 -0.80 -2.78; Zn -1.03 -2.90 1.05; In -2.66 -0.07 2.03; O 1.51 -2.06 -2.26; In -0.73 1.19 -3.12; In -2.33 2.50 -0.32; In -3.07 -0.54 -1.47; O 1.21 3.07 1.01; In -0.58 -2.60 -2.21", "its_own_atoms'_wavenumbers_cm⁻¹": [223, 191, 146], "formation_energy_eV": {"r²SCAN": -1.19, "HSE06": -0.98, "DD-PBE0": -1.29, "HISS": -1.52, "HSE06, relaxed": -1.02}, "of_which_the_images'_correction_in_r²SCAN_eV": 0.05, "to_add_for_a_free_energy_eV": {"against": "1 bar of Cl₂", "100 °C": 0.34}}], "notes": ["At charge −1, the film doesn't go back once the defect is undone, but in r²SCAN stays 0.06 eV over where it began."], "note_on_the_runs": "A run of rough relaxations has up to four, with the time of all and the steps of the longest.", "run_times": ["rough r²SCAN relaxations of a search, in our DFT code, 14 runs (168 to 169 atoms): 55 to 1,753 s each on 4 vCPUs (AMD EPYC, Intel Xeon).", "relaxations with a learned potential, and not DFT (169 atoms): 8 s on one shared H100.", "r²SCAN relaxation and single point, in our DFT code, 3 runs (168 to 169 atoms): 217 to 491 s each on 8 vCPUs (AMD EPYC, Intel Xeon).", "single points in HSE06, DD-PBE0, HISS, with the search for lower states, in our DFT code (169 atoms): 43 s on one H100.", "HSE06 relaxation and single point, in our DFT code (169 atoms): 24 s on one H100.", "r²SCAN force constants by finite differences, in our DFT code, 2 runs (168 to 169 atoms): 189 to 203 s each on 8 vCPUs (AMD EPYC, Intel Xeon).", "the molecule Cl₂ in each method, with its modes, in our DFT code (2 atoms): 154 s on 8 vCPUs (AMD EPYC 9755).", "single points in HSE06, DD-PBE0, HISS, with the search for lower states, in our DFT code (168 atoms): 38 s on one H200.", "HSE06 relaxation and single point, in our DFT code (168 atoms): 24 s on one H200.", "single points in r²SCAN, HSE06, DD-PBE0, HISS, with the search for lower states, in our DFT code (168 atoms): 136 s on one H200.", "single points in HSE06, with the search for lower states, in our DFT code (168 atoms): 44 s on one H200."]}